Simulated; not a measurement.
{"formula": "CsPbFe2Cl8", "space_group": "P-1", "property": "Bader charges", "method": {"name": "r²SCAN+U+rVV10 (U = 2.5 eV on Fe), with Bader's analysis of the density", "program": "our DFT code", "known_error": "In our tests on over 100 crystals, our DFT code's and VASP's mean charges of an element differed by 0.01 e in the median, and by about 0.3 e at most, in perchlorates, where our DFT code's match a calculation with all the electrons."}, "notes": ["A Bader charge is not an oxidation state: in a salt it's usually smaller, and in an alloy it also counts how the atoms share the space.", "Our own script averages the atoms' charges, and gives any maximum of the density on a bond between two like atoms of a non-metal or metalloid to those atoms.", "Electrons between the atoms, as in an electride, count as an atom's unless the density has a maximum there.", "The values leave out spin–orbit coupling.", "The remaining notes are on the crystal's structure and ground state.", "r²SCAN+U+rVV10 can choose the wrong magnetic order, or give one to a crystal that really has none.", "With a U, an order of the d orbitals can distort a crystal far more than it really does."], "caution": "The crystal's structure or ground state is in some doubt; see the notes after the results.", "structure": {"cell": {"a": 6.106, "b": 6.364, "c": 10.18, "alpha": 82.88, "beta": 81.07, "gamma": 72.28}, "sites": [["Cs", "1a", 0, 0, 0], ["Pb", "1b", 0, 0, 0.5], ["Fe", "2i", 0.4282, 0.4009, 0.2778], ["Cl", "2i", 0.1798, 0.6919, 0.7205], ["Cl", "2i", 0.2884, 0.7762, 0.2748], ["Cl", "2i", 0.299, 0.2753, 0.4848], ["Cl", "2i", 0.3787, 0.2829, 0.0914]], "relaxed_in": "r²SCAN+U+rVV10 (U = 2.5 eV on Fe)", "starting_structure": "a calculated one from the Alexandria database"}, "values": {"mean_charges_e": {"Cs": 0.9, "Pb": 1.37, "Fe": 1.49, "Cl": -0.66}, "mean_basin_volumes_Å3": {"Cs": 38.5, "Pb": 24.2, "Fe": 12.2, "Cl": 33.0}}, "ground_state": {"method": "r²SCAN+U+rVV10", "program": "our DFT code", "energy_above_hull_meV_per_atom": 102, "magnetic_order": "ferromagnetic", "kind_of_order_is_decided_in_this_method": false}, "notes_on_the_results": {"notes": ["The basins leave out 5% of the cell, where the density is under 0.001 electrons per bohr³.", "The remaining notes are on the crystal's structure and ground state.", "The crystal's relaxation began in space group C2/m with 12 atoms in the primitive cell, and didn't keep that symmetry.", "The magnetic order is undecided, since an order that lay near or below parallel spins in rougher runs has no final run on this structure.", "The ground state's Fermi level lies about 0.2 eV above a gap of about 1.1 eV, with 1 electron between them for every 12 atoms, and about 0.1 eV below a gap of about 1.5 eV, with 1 hole between them for every 12 atoms.", "The crystal comes out as a metal with its U, which suits insulators: a U favours moments, and an order of charges or orbitals that would open a gap can be missed."]}, "run_times": {"this_property": ["Our DFT code, r²SCAN+U+rVV10 single point with Bader charges (24 atoms, 128 k-points, spin-polarised): 7.0 min on 16 vCPUs (Intel Xeon)."]}}